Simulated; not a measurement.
{"formula": "BaSrCa2Cu", "space_group": "P4/mmm", "property": "Bader charges", "method": {"name": "r²SCAN, with Bader's analysis of the density", "program": "our DFT code", "known_error": "In our tests on over 100 crystals, our DFT code's and VASP's mean charges of an element differed by 0.01 e in the median, and by about 0.3 e at most, in perchlorates, where our DFT code's match a calculation with all the electrons."}, "notes": ["A Bader charge is not an oxidation state: in a salt it's usually smaller, and in an alloy it also counts how the atoms share the space.", "Our own script averages the atoms' charges, and gives any maximum of the density on a bond between two like atoms of a non-metal or metalloid to those atoms.", "The remaining notes are on the crystal's structure and ground state.", "r²SCAN can give a metal moments that are too large, or that the real one lacks, and can choose the wrong order."], "caution": "Some of these results are doubtful; see the notes after them.", "values": {"mean_charges_e": null}, "structure": {"cell": {"a": 5.906, "c": 6.111}, "sites": [["Ba", "1a", 0, 0, 0], ["Sr", "1c", 0.5, 0.5, 0], ["Ca", "2e", 0, 0.5, 0.5], ["Cu", "1d", 0.5, 0.5, 0.5]], "relaxed_in": "r²SCAN", "starting_structure": "a calculated one from the Alexandria database"}, "ground_state": {"method": "r²SCAN", "program": "our DFT code", "energy_above_hull_meV_per_atom": 64, "magnetic_order": "ferromagnetic"}, "notes_on_the_results": {"notes": ["A run for this analysis departs from the ground state's: a moment differs by 0.16 μB. So one of the two isn't converged, or they are in different states. For that reason its figures, which follow, don't count as the crystal's values.", "Bader charges, in e, as each element's mean: Ba +0.58, Sr +0.97, Ca +0.65 and Cu −2.85.", "The atoms' regions have mean volumes, in Å³, of: Ba 48.3, Sr 31.0, Ca 34.1 and Cu 65.5."]}, "run_times": {"this_property": ["Our DFT code, r²SCAN single point with Bader charges, 2 runs (5 atoms, 392 k-points, spin-polarised): 62 to 91 s each on 4 vCPUs (AMD EPYC)."]}}